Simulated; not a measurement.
{"formula": "La2CrC2", "space_group": "P4_2/mnm", "property": "magnetic ordering temperature, exchange couplings and magnons", "method": {"name": "r²SCAN linear response, with a classical Monte Carlo", "program": "The DFT code and UppASD 6.0.2"}, "notes": ["The spins are turned slightly, with all the electrons free to relax, and the energy is mapped on E = −Σ J e·e over pairs of unit vectors, so a positive J favours parallel spins.", "The Curie–Weiss temperature is much rougher than an ordering temperature, and can have the wrong sign where couplings compete.", "A coupling's neighbours are the number of such pairs that an atom of its first site has, on average.", "An element's sites are numbered as they come in the structure.", "The remaining notes are on the crystal's structure and ground state.", "r²SCAN puts the magnetic metals Cr, Fe and Co too low in energy beside many of their compounds, so one that has been made can seem unstable, most of all where that element is among its competing phases.", "r²SCAN can give a metal moments that are too large, or that the real one lacks, and can choose the wrong order."], "caution": "Some of these results are doubtful; see the notes after them.", "values": {"curie_temperature_K": 261, "mean_field_temperature_K": 344, "curie_weiss_temperature_K": 344, "model_keeps_the_order": true, "magnon_bandwidth_meV": 332, "mean_spins_with_what_they_induce_μB": {"Cr": 0.94}, "chief_couplings": [{"pair": "Cr–Cr", "distance_Å": 2.76, "neighbours": 1, "J_meV": 15.7}, {"pair": "Cr–Cr", "distance_Å": 4.18, "neighbours": 2, "J_meV": 18.9}, {"pair": "Cr–Cr", "distance_Å": 5.22, "neighbours": 1, "J_meV": -5.4}, {"pair": "Cr–Cr", "distance_Å": 5.64, "neighbours": 4, "J_meV": -1.7}, {"pair": "Cr–Cr", "distance_Å": 6.11, "neighbours": 8, "J_meV": 1.1}, {"pair": "Cr–Cr", "distance_Å": 7.7, "neighbours": 8, "J_meV": 2.0}, {"pair": "Cr–Cr", "distance_Å": 8.44, "neighbours": 2, "J_meV": 5.7}]}, "structure": {"cell": {"a": 5.642, "c": 10.706}, "sites": [["La", "8j", 0.193, 0.193, 0.3445], ["Cr", "4f", 0.1726, 0.1726, 0], ["C", "4c", 0, 0.5, 0], ["C", "4e", 0, 0, 0.1311]], "relaxed_in": "r²SCAN", "starting_structure": "a guess, made by putting other elements into a known structure and scaling its cell"}, "ground_state": {"method": "r²SCAN", "program": "dft", "energy_above_hull_meV_per_atom": 137, "magnetic_order": "ferromagnetic"}, "notes_on_the_results": {"notes": ["In this calculation it is a metal. The moment on C1 (0.15 μB) counts as induced, and not as a spin. Induced moments are by Hirshfeld's partitioning.", "All of one atom's couplings add up to: Cr +89.0 meV. The model fades them out between 12 and 24 Å, and each sum is of the faded ones, though the chief couplings are given whole. Couplings that aren't listed change these sums markedly.", "In the model this order is stable against every small turn, so no spiral, canting or other order lies lower.", "Moments this small change their size as they turn, which the model leaves out, so the temperatures may be wrong by a factor of two or more.", "The magnons are from linear spin-wave theory without anisotropy, and the stiffness D of ħω = Dq² is 830 meV Å². That is an exchange stiffness A of 3.7 pJ/m. But the long waves depend too much on distant couplings for that to be given as a value. The higher magnons would be broadened by the electrons' spin flips. The model holds these small moments at a fixed size, so its magnons may be far off.", "The response is on a k-mesh of 405 points, with a smearing of 0.1 eV.", "A metal's distant couplings converge slowly. In our test on 142 metals of up to 16 atoms, by the force theorem, a k-mesh 1.5 times as fine, with the couplings faded out by 36 Å, changed the mean-field temperature by a median 1%. It changed those stiffnesses and magnon speeds that we would give as values by a median 3%, and one in ten by over 14%, and it reversed the order's stability against small turns in 9 of the metals."]}, "run_times": {"this_property": ["r²SCAN single point (20 atoms, 75 k-points, spin-polarised, light settings): 24 s on 4 vCPUs (AMD EPYC).", "r²SCAN single point with exchange couplings (20 atoms, 405 k-points, spin-polarised): 7.2 min on 16 vCPUs (Intel Xeon).", "UppASD, classical Heisenberg Monte Carlo temperature scan with the model's ground state and spin waves (4 spins and 1,376 couplings per cell, supercells of some thousands of spins): 4.6 min on 2 vCPUs (AMD EPYC).", "Together these used 2.1 vCPU-hours."]}}